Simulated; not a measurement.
{"formula": "SrIn2I4", "space_group": "C2/m", "property": "spin–orbit splittings at the band edges", "method": {"name": "r²SCAN with spin–orbit coupling", "program": "dft", "known_error": "In our tests on 11 semiconductors with no atom heavier than tellurium, r²SCAN's split-off energies were typically 5% under the measured ones (in Carrier and Wei, arXiv:cond-mat/0403409), while its gaps are usually too narrow, and its spin splittings have had only one test against measurement (Sakano et al., arXiv:1205.3005)."}, "notes": ["The bands, and so the gap, were made self-consistent with spin–orbit coupling, with no atom moved.", "The crystal has an inversion, which with time reversal keeps every level twofold, so no band's spins are split.", "Coordinates of k are in the reciprocal axes of the conventional cell.", "The remaining notes are on the crystal's structure and ground state.", "The gap of a halide in r²SCAN+rVV10 is typically 25 to 35% too narrow, by our tests."], "structure": {"cell": {"a": 15.243, "b": 4.735, "c": 10.354, "beta": 128.53}, "sites": [["Sr", "2a", 0, 0, 0], ["In", "4i", 0.4108, 0, 0.302], ["I", "4i", 0.0856, 0, 0.3746], ["I", "4i", 0.324, 0, 0.9203]], "relaxed_in": "r²SCAN+rVV10", "starting_structure": "a calculated one from the Alexandria database"}, "values": {"r²SCAN_gap_without_the_coupling_eV": 2.51, "r²SCAN_gap_with_the_coupling_eV": 2.45, "valence_top_at": "Γ", "conduction_bottom_at": "zone-boundary point k = (1, 0, −0.5)", "valence_spin_splitting_meV": 0, "valence_spin_splitting_coefficient_α_eV_Å": 0, "conduction_spin_splitting_meV": 0, "conduction_spin_splitting_coefficient_α_eV_Å": 0}, "ground_state": {"method": "r²SCAN+rVV10", "program": "dft", "energy_above_hull_meV_per_atom": 40, "magnetic_order": "none"}, "notes_on_the_results": {"notes": ["Without the coupling, neither edge is a threefold level that lies clear of the other bands, so no split-off energy is given."]}, "run_times": {"this_property": ["r²SCAN single point, 2 runs (7 atoms): 11 s (40 k-points) and 21 s (144 k-points) on 4 vCPUs (Intel Xeon).", "r²SCAN single point with band energies, 3 runs (7 atoms, 40 k-points): from 11 s (bands at 11 k-points) to 32 s (bands at 87 k-points) on 4 vCPUs (Intel Xeon), summing to 59 s.", "r²SCAN+SOC single point with band energies (7 atoms, 40 k-points, with a search for the band edges over many further k-points): 25 s on 16 vCPUs (Intel Xeon).", "Together these used 13 vCPU-minutes."]}}